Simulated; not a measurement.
{"formula": "Mg2PdGa6", "space_group": "C2/m", "property": "optical response and colour of a metal", "method": {"name": "r²SCAN", "program": "dft", "known_error": "In our tests on 21 metals, its reflectance near 633 nm missed the measured one by 4 percentage points in the median, but by 19 to 28 in copper, TiN and AuAl₂, and in an earlier test by 38 in VN."}, "notes": ["The spectrum is that of independent particles, without local fields or spin–orbit coupling. The free electrons' damping isn't calculated, but taken as 0.1 eV. The transitions between bands are smeared by 0.1 eV, and their lifetimes, which would smooth peaks and dips, are left out.", "A reflectance is a flat surface's at normal incidence, and the colour is that of its mirror reflection in daylight. They and ε are means over polarisations. The film is free-standing and has that mean ε, and the sunlight is AM1.5G. The sphere is far smaller than the wavelength, and a value for a range is a mean over photon energy.", "The lowest plasmon is taken as the first energy at which ε₁ rises through zero with an ε₂ under 2, or under 5 if that zero is sharp. The strongest peak of energy loss can lie far higher. Over 8 eV ε₁ often grazes zero, so the plasmon can be many eV wide, and another zero could have counted. Its energy hasn't been tested against measurement."], "values": {"unscreened_plasma_energy_of_free_electrons_eV": 6.55, "least_unscreened_plasma_energy_over_polarisations_eV": 5.8, "polarisation_of_plasmon_and_onset": "in the direction in which the crystal conducts best", "lowest_plasmon_eV": 14.3, "interband_onset_eV": null, "reflectance_percent": {"450 nm": 71, "550 nm": 73, "633 nm": 73, "650 nm": 73}, "permittivity_at_633_nm": {"ε1": -19, "ε2": 30}, "interband_ε2": {"0.5 eV": 89, "0.75 eV": 75, "1 eV": 51, "1.25 eV": 49, "1.5 eV": 42, "2 eV": 29, "3 eV": 14, "5 eV": 4.5}, "plasmonic_quality_−ε1/ε2_at_633_nm": 0.62, "colour_CIELAB": {"L*": 89, "a*": -1, "b*": 1, "C*": 1}, "sunlight_absorbed_by_an_opaque_piece_percent": 25, "daylight_through_a_10_nm_film_percent": 14, "width_of_hyperbolic_range_eV": 0.0, "absorption_of_a_small_sphere_in_water_um2_per_um3": {"400 to 700 nm": 8.8, "700 to 1350 nm": 2.6}, "mean_interband_ε2_from_800_to_2500_nm": 58}, "structure": {"cell": {"a": 9.413, "b": 5.367, "c": 6.252, "beta": 90.08}, "sites": [["Mg", "4i", 0.3348, 0, 0.0892], ["Pd", "2a", 0, 0, 0], ["Ga", "4i", 0.1704, 0, 0.6731], ["Ga", "8j", 0.0863, 0.2561, 0.3289]], "relaxed_in": "r²SCAN", "starting_structure": "a calculated one from the Alexandria database"}, "ground_state": {"method": "r²SCAN", "program": "dft", "energy_above_hull_meV_per_atom": 57, "magnetic_order": "none"}, "notes_on_the_results": {"notes": ["The free electrons' plasma energy is 6.55 eV (7.0 along a, 6.8 along b and 5.8 along c). The plasmon is given for light polarised in the direction in which the crystal conducts best. With the transitions between bands, the lowest plasmon lies at 14.30 eV, where that polarisation's ε₁ rises through zero and ε₂, with the free electrons' part, is 0.30.", "For light polarised in the direction in which the crystal conducts best, the ε₂ of the transitions between bands is already over 1 at 0.3 eV, the lowest energy that is looked at, so no onset is given. A clear window, in which it stays under 1 just above the plasmon, is looked for only where the plasmon lies under 5 eV.", "At 633 nm, by axis, ε is −25 + 29i along a, −25 + 31i along b and −6.8 + 32i along c. Depending on the polarisation, the reflectance runs from 65 to 77%, a contrast of 12 points.", "The absorption of a small sphere of it in water has no strong, clear peak between 0.5 and 5 eV, but rises to 85 μm² per μm³ by 5 eV. The sphere's plasmon needs ε₁ near −3.5 and a small ε₂.", "From 1.22 eV to 1.48 eV, ε₁ is negative for one polarisation and positive for another. But to count as hyperbolic it has to be larger in size than ε₂ in both, and no such range is 0.05 eV wide. Within that stretch it comes nearest at 1.32 eV, where ε is −37 + 57i along a and 4.1 + 36i along c.", "The remaining notes are on the crystal's structure and ground state.", "The crystal's structure is within 0.1 Å of space group P-3m1."]}, "run_times": {"this_property": ["r²SCAN single point with independent-particle optics (9 atoms, 384 k-points, 112 bands, k·p interpolation between the k-points): 3.0 min on 4 vCPUs (Intel Xeon)."]}}